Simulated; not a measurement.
{"material": "amorphous SiO₂/largely crystalline HfO₂ with an oxide layer of 75% Nb and 25% Li", "family": "dipole layers between amorphous silica and largely crystalline hafnia", "design": {"dopant": "Li", "codopant": "Nb", "share": 75}, "added_cations_1e14_per_cm2": {"Li": 1.81, "Nb": 5.44}, "method": "Learned potentials made this structure. NEP89 quenched the two films, and PET-MAD relaxed them, and then, with every mass set to 25 u, melted the middle of the stack at 5000 K, held it at 3200 K for 4.5 ps, cooled it to 1400 K in 9 ps and then to 100 K, and relaxed it. r²SCAN at 500 eV (PAW, Γ point, dipole correction) then relaxed it for up to 12 steps, towards 0.12 eV/Å. Atoms tagged 0 stayed where the potentials put them, and those tagged 2 moved as one body. The undoped stacks' and crystalline oxides' values were calculated beforehand in the DFT code, with the same PAW files. A threshold shift is the vacuum step of a blank, which is the same stack with a layer of HfO₂, less this stack's.", "check_against_measurements": "This method missed its check: for six elements, differences between mean shifts were 0.32 V off, where 0.25 was allowed and predicting no change gives 0.44. That supports a large change's direction, and not its size. The other quantities are unchecked. No measured shift was compared for Li. No measured shift was compared for Nb.", "limits": "There is no silicon channel, gate metal or fixed charge, and the layer was put at the interface by hand. The potentials have no explicit long-range electrostatics. PET-MAD's energies favour large dipoles more than r²SCAN's do, so it probably exaggerates differences between layers. The slab's free faces can set its gap. The melt's height is fixed by an assumed volume for each oxide, which the added thickness mostly repeats.", "note": "This is one small glass. Its step scatters from glass to glass by 0.6 to 1.2 V, depending on the layer, so only the mean of many is a prediction. A state's shares are as the DFT code divides it among the atoms, and another division would give other shares.", "zero_of_the_shifts": "The blank only adds HfO₂ to HfO₂, which should shift nothing, yet its vacuum step lies 0.26 ± 0.05 V from that of the stack with no layer, for an unknown cause. So the zero of these shifts is unsure by about that much, and those from the blank were mostly more negative than the measured ones.", "threshold_shift_of_all_cells_V": {"mean": -0.38, "standard_error": 0.066, "cells": 128, "mean_from_the_stack_with_no_layer": -0.116}, "r2SCAN": {"vacuum_step_hafnia_less_silica_eV": -0.763, "slab_gap_eV": 3.888, "highest_filled_state_shares": {"Si": 0.0, "O": 0.95, "Hf": 0.05, "Li": 0.0, "Nb": 0.0}, "lowest_empty_state_shares": {"Si": 0.01, "O": 0.28, "Hf": 0.01, "Li": 0.0, "Nb": 0.7}, "threshold_shift_V": -1.32, "largest_force_left_eV_per_angstrom": 0.083, "dopants": {"Li": {"effective_coordination_number": 3.49, "oxygen_bond_angstrom": 1.979, "share_of_its_oxygens_on_Si": 0.5, "share_of_its_oxygens_on_Hf": 0.5}, "Nb": {"effective_coordination_number": 4.75, "oxygen_bond_angstrom": 1.92, "share_of_its_oxygens_on_Si": 0.42, "share_of_its_oxygens_on_Hf": 0.42}}, "Si_O_Si_bridges": 41, "oxygens_on_one_Si": 14, "O_O_bonds": 0}, "structure_from_the_learned_potentials": {"cell_angstrom": [10.5, 10.5, 29.0], "elements": "Si Si Si O O Si O Si O O O O O Si O Si O Si O O O Si O O Si O O O O O Si Si Si O Si Si O Si O O O O Si O Si O O O O O Si Si O O O Si Si O O O Si O O Si O O O O O O O O Hf O O O Hf O O O O O O O O O O O Hf Hf O O O O Hf O Hf Hf Hf Hf Hf O O O O Hf O Hf O Hf Hf O O O O Hf O O Hf O Hf Hf Hf O O Hf Hf O Hf Hf O O O O Hf O O O O O O O O O O O Li O O O O Li Nb Nb O Nb O O O O O Nb Nb Nb O O O O", "tags": "100000100111101010100010000011111100110000011010001111111110111101101000122212212212222111111221112121211212122211211122211221112212212111221221111111111111111111111111", "positions_angstrom": [[5.374, 5.744, 11.272], [4.351, 6.326, 8.735], [2.448, 8.462, 7.886], [2.838, 4.144, 6.046], [7.627, 9.33, 5.188], [5.653, 1.527, 7.635], [5.112, 0.802, 8.957], [7.677, 0.293, 5.882], [6.146, 0.677, 6.316], [10.463, 7.137, 11.181], [6.066, 7.177, 11.654], [4.113, 6.126, 10.332], [5.705, 4.578, 15.904], [7.079, 5.138, 5.988], [8.37, 3.148, 10.985], [1.261, 4.443, 6.296], [2.756, 6.341, 14.856], [0.442, 7.311, 6.237], [4.06, 9.744, 10.842], [1.574, 8.473, 6.502], [0.241, 3.421, 5.494], [9.214, 2.897, 5.811], [8.804, 0.94, 12.33], [8.537, 1.519, 5.152], [8.112, 7.9, 5.818], [5.745, 7.101, 8.576], [7.882, 7.853, 7.439], [10.353, 6.924, 7.687], [9.772, 5.089, 9.782], [0.37, 1.991, 11.076], [1.385, 7.451, 10.477], [9.262, 1.775, 11.059], [7.671, 7.304, 11.477], [1.624, 6.063, 9.665], [7.291, 6.694, 8.428], [4.309, 4.074, 6.724], [7.684, 9.982, 14.407], [0.244, 0.677, 15.365], [3.362, 9.729, 8.234], [4.557, 2.524, 7.037], [8.149, 4.062, 5.427], [8.451, 0.153, 7.3], [8.473, 1.536, 8.169], [2.444, 7.779, 11.634], [3.763, 0.132, 9.512], [7.405, 5.312, 7.58], [1.483, 8.519, 9.248], [3.285, 7.091, 7.8], [7.002, 2.208, 8.238], [9.685, 7.836, 5.384], [2.991, 9.26, 11.979], [9.862, 5.612, 11.368], [7.956, 7.147, 9.843], [6.376, 4.731, 10.458], [10.468, 4.788, 12.607], [2.683, 2.278, 14.004], [1.789, 1.287, 11.306], [8.984, 1.096, 9.608], [2.643, 2.078, 12.399], [4.376, 4.826, 8.159], [2.128, 4.906, 15.377], [1.647, 1.282, 14.796], [0.065, 0.556, 16.968], [0.37, 5.668, 8.714], [0.984, 4.418, 7.915], [2.62, 1.217, 9.896], [1.706, 10.252, 11.876], [9.368, 2.627, 7.409], [0.519, 5.007, 15.52], [7.318, 6.586, 5.254], [1.026, 5.926, 5.658], [5.529, 4.662, 5.799], [4.1, 8.29, 18.398], [3.794, 6.454, 22.026], [6.282, 1.208, 23.785], [3.795, 9.954, 22.027], [6.56, 2.952, 19.657], [6.324, 6.455, 21.828], [1.077, 6.45, 21.849], [5.135, 4.798, 20.173], [6.281, 4.706, 23.782], [3.482, 1.201, 23.846], [10.451, 3.126, 18.108], [8.722, 8.202, 23.848], [1.036, 4.701, 23.805], [6.282, 8.211, 23.778], [9.051, 2.948, 22.034], [5.074, 3.132, 18.212], [6.829, 9.959, 19.761], [5.192, 2.659, 16.071], [7.715, 1.265, 19.948], [0.042, 8.163, 19.954], [10.337, 6.31, 18.124], [6.324, 9.962, 21.824], [2.333, 6.452, 23.428], [7.734, 6.465, 17.984], [1.065, 6.376, 19.708], [9.052, 4.618, 18.145], [10.169, 1.199, 22.328], [9.27, 1.319, 18.384], [7.574, 9.953, 23.413], [2.343, 4.613, 19.685], [1.078, 9.953, 21.848], [6.485, 2.121, 12.79], [2.642, 1.952, 19.395], [2.333, 2.95, 23.428], [10.291, 7.051, 14.014], [10.166, 4.699, 22.331], [7.735, 8.082, 19.885], [7.574, 6.452, 23.415], [2.333, 9.952, 23.429], [9.051, 9.95, 22.032], [5.143, 8.086, 20.181], [2.88, 9.772, 19.026], [6.326, 2.951, 21.826], [1.055, 3.028, 19.775], [10.436, 1.261, 20.064], [7.91, 2.836, 18.052], [7.574, 2.949, 23.414], [3.482, 8.202, 23.845], [4.913, 4.704, 22.309], [3.877, 4.895, 18.45], [6.508, 6.418, 19.726], [1.078, 2.946, 21.846], [3.797, 2.953, 22.03], [9.099, 8.02, 18.302], [6.865, 6.092, 16.102], [5.228, 6.463, 18.02], [4.912, 8.206, 22.307], [4.914, 1.204, 22.308], [8.821, 8.181, 16.267], [1.037, 8.203, 23.806], [8.72, 4.699, 23.846], [2.32, 3.831, 14.219], [10.167, 8.202, 22.33], [7.672, 4.691, 19.752], [5.472, 9.881, 18.287], [8.452, 9.951, 18.382], [1.038, 1.203, 23.805], [8.724, 1.198, 23.847], [10.333, 4.729, 20.207], [9.052, 6.451, 22.036], [3.48, 4.703, 23.843], [5.208, 1.199, 20.153], [3.65, 9.122, 13.448], [7.936, 6.54, 14.453], [1.161, 9.92, 19.974], [2.908, 4.479, 16.737], [10.438, 9.729, 14.623], [5.359, 4.871, 12.65], [5.544, 7.431, 15.196], [7.608, 3.932, 9.348], [3.912, 0.844, 18.681], [9.033, 8.442, 14.386], [9.54, 1.682, 14.88], [3.829, 7.875, 14.89], [2.748, 6.844, 18.723], [8.324, 5.826, 11.919], [4.189, 2.126, 14.49], [3.435, 8.649, 16.467], [3.932, 1.211, 16.924], [6.99, 3.788, 12.296], [7.879, 1.246, 14.066], [9.532, 5.319, 14.354], [8.593, 4.873, 16.184], [8.33, 8.384, 12.442], [6.833, 1.797, 15.56], [8.176, 3.899, 13.728]]}, "structure_after_r2SCAN": {"cell_angstrom": [10.5, 10.5, 29.0], "elements": "Si Si Si O O Si O Si O O O O O Si O Si O Si O O O Si O O Si O O O O O Si Si Si O Si Si O Si O O O O Si O Si O O O O O Si Si O O O Si Si O O O Si O O Si O O O O O O O O Hf O O O Hf O O O O O O O O O O O Hf Hf O O O O Hf O Hf Hf Hf Hf Hf O O O O Hf O Hf O Hf Hf O O O O Hf O O Hf O Hf Hf Hf O O Hf Hf O Hf Hf O O O O Hf O O O O O O O O O O O Li O O O O Li Nb Nb O Nb O O O O O Nb Nb Nb O O O O", "tags": "100000100111101010100010000011111100110000011010001111111110111101101000122212212212222111111221112121211212122211211122211221112212212111221221111111111111111111111111", "positions_angstrom": [[5.359, 5.837, 11.252], [4.351, 6.326, 8.735], [2.448, 8.462, 7.886], [2.838, 4.144, 6.046], [7.627, 9.33, 5.188], [5.653, 1.527, 7.635], [5.11, 0.814, 8.958], [7.677, 0.293, 5.882], [6.146, 0.677, 6.316], [10.427, 7.195, 11.145], [6.044, 7.275, 11.61], [4.078, 6.181, 10.328], [5.7, 4.786, 15.828], [7.079, 5.138, 5.988], [8.332, 3.238, 10.93], [1.261, 4.443, 6.296], [2.73, 6.489, 14.747], [0.442, 7.311, 6.237], [3.999, 9.824, 10.832], [1.574, 8.473, 6.502], [0.241, 3.421, 5.494], [9.214, 2.897, 5.811], [8.832, 1.101, 12.346], [8.537, 1.519, 5.152], [8.112, 7.9, 5.818], [5.745, 7.101, 8.576], [7.882, 7.853, 7.439], [10.353, 6.924, 7.687], [9.75, 5.129, 9.769], [0.348, 2.141, 10.974], [1.36, 7.486, 10.467], [9.247, 1.884, 11.03], [7.651, 7.403, 11.438], [1.608, 6.081, 9.681], [7.291, 6.694, 8.428], [4.309, 4.074, 6.724], [7.63, 10.114, 14.349], [0.208, 0.827, 15.333], [3.362, 9.729, 8.234], [4.557, 2.524, 7.037], [8.149, 4.062, 5.427], [8.451, 0.153, 7.3], [8.473, 1.536, 8.169], [2.39, 7.875, 11.633], [3.733, 0.179, 9.484], [7.405, 5.312, 7.58], [1.469, 8.53, 9.225], [3.285, 7.091, 7.8], [7.002, 2.208, 8.238], [9.685, 7.836, 5.384], [2.895, 9.38, 11.945], [9.822, 5.678, 11.345], [7.956, 7.203, 9.821], [6.356, 4.834, 10.423], [10.415, 4.873, 12.596], [2.604, 2.452, 13.907], [1.75, 1.404, 11.211], [8.958, 1.116, 9.621], [2.602, 2.189, 12.309], [4.376, 4.826, 8.159], [2.083, 5.063, 15.263], [1.581, 1.459, 14.716], [0.064, 0.696, 16.941], [0.371, 5.674, 8.716], [0.984, 4.418, 7.915], [2.6, 1.292, 9.811], [1.616, 10.371, 11.778], [9.368, 2.627, 7.409], [0.483, 5.194, 15.485], [7.318, 6.586, 5.254], [1.026, 5.926, 5.658], [5.529, 4.662, 5.799], [4.011, 8.498, 18.302], [3.713, 6.663, 21.914], [6.2, 1.417, 23.673], [3.713, 10.163, 21.916], [6.482, 3.153, 19.55], [6.243, 6.664, 21.717], [0.996, 6.659, 21.738], [5.04, 5.007, 20.054], [6.2, 4.915, 23.671], [3.401, 1.41, 23.734], [10.366, 3.317, 18.005], [8.64, 8.411, 23.737], [0.955, 4.91, 23.694], [6.2, 8.42, 23.667], [8.97, 3.156, 21.922], [4.993, 3.322, 18.107], [6.744, 10.166, 19.65], [5.12, 2.878, 15.971], [7.642, 1.469, 19.843], [-0.031, 8.377, 19.847], [10.262, 6.517, 18.031], [6.242, 10.17, 21.713], [2.252, 6.66, 23.317], [7.668, 6.675, 17.915], [0.989, 6.579, 19.6], [8.982, 4.82, 18.088], [10.088, 1.408, 22.217], [9.193, 1.516, 18.276], [7.493, 10.162, 23.301], [2.243, 4.815, 19.541], [0.997, 10.162, 21.736], [6.452, 2.212, 12.727], [2.555, 2.188, 19.199], [2.252, 3.159, 23.317], [10.253, 7.196, 13.944], [10.085, 4.908, 22.219], [7.656, 8.298, 19.799], [7.493, 6.661, 23.304], [2.252, 10.161, 23.318], [8.969, 10.159, 21.92], [5.061, 8.291, 20.075], [2.818, 9.992, 18.928], [6.245, 3.16, 21.714], [0.973, 3.223, 19.663], [10.356, 1.458, 19.953], [7.828, 3.045, 17.957], [7.493, 3.158, 23.303], [3.4, 8.41, 23.733], [4.831, 4.913, 22.198], [3.8, 5.101, 18.344], [6.423, 6.633, 19.623], [0.997, 3.155, 21.735], [3.716, 3.162, 21.918], [9.03, 8.234, 18.233], [6.808, 6.322, 16.032], [5.154, 6.672, 17.904], [4.83, 8.414, 22.195], [4.832, 1.413, 22.197], [8.759, 8.344, 16.183], [0.956, 8.412, 23.694], [8.639, 4.908, 23.735], [2.199, 3.999, 14.082], [10.086, 8.411, 22.219], [7.579, 4.899, 19.666], [5.395, 10.073, 18.174], [8.344, 10.156, 18.256], [0.956, 1.412, 23.694], [8.642, 1.407, 23.736], [10.243, 4.93, 20.091], [8.97, 6.66, 21.925], [3.399, 4.912, 23.732], [5.127, 1.408, 20.035], [3.536, 9.328, 13.42], [7.889, 6.717, 14.366], [1.068, 10.15, 19.853], [2.907, 4.613, 16.593], [10.405, 9.885, 14.58], [5.342, 4.966, 12.624], [5.488, 7.65, 15.115], [7.526, 3.946, 9.312], [3.846, 1.062, 18.548], [8.998, 8.601, 14.316], [9.467, 1.819, 14.917], [3.757, 8.052, 14.822], [2.681, 7.041, 18.638], [8.289, 5.921, 11.898], [4.118, 2.372, 14.39], [3.311, 8.814, 16.385], [3.911, 1.378, 16.786], [6.967, 3.882, 12.265], [7.832, 1.385, 14.048], [9.481, 5.482, 14.321], [8.539, 5.088, 16.116], [8.309, 8.516, 12.364], [6.739, 1.953, 15.489], [8.131, 4.004, 13.701]]}, "run_times": ["melt and quench of 2 cells with the learned potential PET-MAD, 64 runs (168 atoms): 2,368 to 6,025 s each on 4 vCPUs (AMD EPYC, Intel Xeon).", "r²SCAN relaxation, 128 runs (168 atoms): 86 to 1,017 s each on 16 vCPUs (AMD EPYC, Intel Xeon).", "HSE06 single point, 4 runs (168 atoms): 381 to 480 s each on 16 vCPUs (AMD EPYC)."]}